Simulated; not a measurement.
{"formula": "MgMoFe4", "space_group": "F-43m", "property": "magnetocrystalline anisotropy and orbital moments", "method": {"name": "r²SCAN with spin–orbit coupling, by second variation with a local stand-in for r²SCAN's exchange–correlation kernel in the spins' response", "program": "dft", "known_error": "We haven't tested its orbital moments against measurements."}, "notes": ["Orbital moments are means over a site's atoms, within atomic spheres, in second variation, and positive where parallel to the atom's spin.", "The finest k-mesh has 512 points, with 56 empty bands and a smearing of 0.1 eV.", "The remaining notes are on the crystal's structure and ground state.", "r²SCAN puts the magnetic metals Cr, Fe and Co too low in energy beside many of their compounds, so one that has been made can seem unstable, most of all where that element is among its competing phases.", "r²SCAN can give a metal moments that are too large, or that the real one lacks, and can choose the wrong order."], "structure": {"cell": {"a": 6.827}, "sites": [["Mg", "4a", 0, 0, 0], ["Mo", "4c", 0.25, 0.25, 0.25], ["Fe", "16e", 0.6256, 0.6256, 0.6256]], "relaxed_in": "r²SCAN", "starting_structure": "a calculated one from the Alexandria database"}, "values": {"anisotropy_constant_MJ_per_m3": null, "spin_magnetisation_T": 1.16, "orbital_moments_μB": {"spins along a": {"Mo": -0.005, "Fe": 0.042}}}, "ground_state": {"method": "r²SCAN", "program": "dft", "energy_above_hull_meV_per_atom": 178, "magnetic_order": "ferrimagnetic"}, "notes_on_the_results": {"notes": ["In the calculated order, spins are parallel out to 2.43 Å, and opposed in all of the Fe–Mo pairs at 2.83 Å. The real crystal's pattern can be another.", "Spin–orbit coupling is added to the collinear state by second variation. In r²SCAN the spin moments within atomic spheres are Mg −0.10, Mo −1.30, Fe 2.49 μB.", "The crystal and its order are cubic, so to second order in the coupling no direction is favoured. The fourth-order constant that is left isn't calculated. In a metal it is usually some hundredths of a MJ/m³, but can be much more where an atom has a large orbital moment."]}, "run_times": {"this_property": ["r²SCAN single point with force-theorem magnetic anisotropy (6 atoms, 8×8×8 k-mesh, spin-polarised): 47 s on 4 vCPUs (Intel Xeon)."]}}